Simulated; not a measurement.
{"formula": "Ti2TaMo", "space_group": "F-43m", "property": "relaxed structure and formation energy", "method": {"name": "r²SCAN", "program": "dft", "known_error": "On alloys and other crystals with few anions or none in our tests, it missed measured formation enthalpies by 0.05 eV per atom and volumes by 1.5% on average. Its competing phases and elements may have used any of our builds. Put on one zero, their energies agreed within 0.13 meV per atom in nine of ten, but about one magnetic run in fifty ended in another state."}, "notes": ["A learned potential took the relaxation's first steps, and DFT finished it. No distortion of lower symmetry was looked for, except any that an order of spins or orbitals brings, so the crystal may be unstable against one.", "The values with spin–orbit coupling rest on a further run, with no atom moved and the spins started along c. All the others leave it out.", "The hull is built from a list of measured and predicted phases of these elements, in the same method. Most of those were relaxed by a learned potential and then loosely by DFT, which in a few left the potential's cell as it was.", "In our tests the cohesive energies of 22 transition metals missed by 0.4 eV per atom on average, and a compound carries its elements' errors in proportion.", "The states at the Fermi level are averaged over about 0.1 eV.", "A label such as Ti1 counts that element's sites, in the structure's order.", "The formation energy is relative to ω-Ti (lower in r²SCAN than its usual form), bcc Ta and bcc Mo.", "r²SCAN can give a metal moments that are too large, or that the real one lacks, and can choose the wrong order."], "structure": {"cell": {"a": 6.46}, "sites": [["Ti", "4a", 0, 0, 0], ["Ti", "4c", 0.25, 0.25, 0.25], ["Ta", "4b", 0.5, 0.5, 0.5], ["Mo", "4d", 0.75, 0.75, 0.75]], "relaxed_in": "r²SCAN", "before_relaxation": {"source": "a calculated one from the Open Quantum Materials Database", "space_group": "F-43m", "cell": {"a": 6.44}, "sites": [["Ti", "4a", 0, 0, 0], ["Ti", "4c", 0.25, 0.25, 0.25], ["Ta", "4b", 0.5, 0.5, 0.5], ["Mo", "4d", 0.75, 0.75, 0.75]]}}, "values": {"formation_energy_eV_per_atom": -0.043, "energy_above_hull_meV_per_atom": 56, "cohesive_energy_eV_per_atom": 5.78, "band_gap_eV": 0.0, "states_at_fermi_level_per_eV_per_atom": 0.99, "unenhanced_sommerfeld_coefficient_mJ_per_K2_per_mol_of_atoms": 2.33, "density_g_per_cm3": 9.18, "volume_Å3_per_atom": 16.85, "magnetic_order": "ferromagnetic", "kind_of_order_is_decided_in_this_method": true, "net_moment_μB_per_formula_unit": 2.19, "formation_energy_with_spin_orbit_eV_per_atom": -0.045, "band_gap_with_spin_orbit_eV": 0.0, "states_at_fermi_level_with_spin_orbit_per_eV_per_atom": 1.0, "dimensions_of_bonding": 3, "is_polar": false, "nearest_neighbours_Å": {"Ti–Mo": 2.8, "Ti–Ta": 2.8, "Ti–Ti": 2.8}, "neighbours": {"Ti1": "4 Ti at 2.80 Å, 4 Mo at 2.80 Å and 6 Ta at 3.23 Å", "Ti2": "4 Ti at 2.80 Å, 4 Ta at 2.80 Å and 6 Mo at 3.23 Å", "Ta": "10 Ti (4 at 2.80 and 6 at 3.23 Å) and 4 Mo at 2.80 Å", "Mo": "10 Ti (4 at 2.80 and 6 at 3.23 Å) and 4 Ta at 2.80 Å"}, "lowest_mixture_of_other_formulas": [{"formula": "TaMo", "space_group": "Pm-3m", "share_of_atoms": 0.5, "formation_energy_eV_per_atom": -0.199, "structure_is_from": "OQMD"}, {"formula": "Ti", "share_of_atoms": 0.5}], "energy_above_that_mixture_meV_per_atom": 56}, "notes_on_the_results": {"notes": ["Another structure of this formula, one from Alexandria in space group Immm, lies 38 meV per atom below the crystal. That structure has a formation energy of −0.081 eV per atom and 16.7 Å³ per atom, and is listed with 4 atoms in its primitive cell. On its own mesh of k-points, that structure's gap is zero in r²SCAN."]}, "run_times": {"relaxation_and_ground_state": ["r²SCAN single point, 9 runs: from 6 s (4 atoms, 9×9×9 k-mesh, light settings) to 42 s (8 atoms, 640 k-points, spin-polarised) on 4 vCPUs (AMD EPYC), summing to 2.5 min.", "r²SCAN single point, 3 runs (16 atoms, spin-polarised, light settings): from 16 s (6×6×6 k-mesh) to 32 s (216 k-points) on 16 vCPUs (AMD EPYC), summing to 64 s.", "r²SCAN relaxation (4 atoms, 8×8×8 k-mesh, spin-polarised, 4 steps): 11 s on 4 vCPUs (AMD EPYC).", "r²SCAN relaxation, 3 runs (spin-polarised): from 7 s (4 atoms, 15×15×15 k-mesh, 4 steps) to 21 s (8 atoms, 640 k-points, 4 steps) on 16 vCPUs (AMD EPYC), summing to 39 s.", "r²SCAN single point with band energies (4 atoms, 15×15×15 k-mesh, bands at 132 k-points, spin-polarised): 28 s on 4 vCPUs (AMD EPYC).", "r²SCAN single point with density of states (4 atoms, 13×13×13 k-mesh, spin-polarised): 19 s on 4 vCPUs (AMD EPYC).", "r²SCAN+SOC single point with density of states (4 atoms, 13×13×13 k-mesh): 33 s on 16 vCPUs (AMD EPYC).", "Together these used 50 vCPU-minutes."]}}